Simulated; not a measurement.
{"stack_from_the_bottom_up": "Ir(111) | 7 atomic planes of Ru(0001) | Ir(111)", "subject": "The electrical resistance and the adhesion of a thin crystalline layer between two conductors, as at the floor of a via in a chip's wiring.", "series": ["Conductors on both sides of 7 atomic planes of Ru(0001) (what changes is the conductor, and with it the match of the lattices)", "Films of Ru(0001) between two crystals of Ir(111) (what changes is the film's thickness)"], "method": {"structure": "Plane-wave PAW r²SCAN in our DFT code, at 0 K, with a smooth cutoff centred on 570 eV and no spin–orbit coupling. The slab has 68 atoms and 26 Å², with vacuum beyond it and a dipole correction. Its crystals share one plane lattice, at which each bulk was relaxed along the normal. Each lead's outer planes keep that bulk's spacing, and the upper ones move as one block. The rest was relaxed with 28 k-points in the plane and 0.2 eV of Gaussian smearing, without spin.", "search": "The learned potentials PET-MAD-XS and PET-MAD proposed forms, in 360 relaxations and short anneals. Those varied each crystal's translation and twin, and the number of each lead's atoms at its face (by whole formula units), which come from or go to its bulk. 2 of 2 independent searches ended within 0.01 J/m² of PET-MAD's lowest. r²SCAN relaxed 6 forms, and the lowest that kept both leads' crystals whole is given. The faces, their terminations and orientation, and the repeat were chosen, and not searched. The interfaces were kept sharp, so mixing and reaction weren't tried.", "resistance": "Landauer transmission at zero bias between two semi-infinite perfect crystals, from plane-wave PAW DFT in our DFT code, in r²SCAN, PBEsol, LAK (the meta-GGA of Lebeda, Aschebrock and Kümmel) and PBEsol+SOC (with spin–orbit coupling), all on one structure. The junction's potential comes from a slab of 108 atoms, with about 15 Å or more of each crystal, k-points that span 38 Å or more, a Gaussian smearing of 0.1 eV and no search for lower electronic states. Each crystal's potential comes from a bulk run of its own. The plane waves fade out smoothly around 570 eV in r²SCAN, 360 eV in PBEsol, 570 eV in LAK and 360 eV in PBEsol+SOC. The conductance per area, G, is averaged over the electrons' energies at 300 K, with the atoms at rest, and is summed over 202 inequivalent k-points in r²SCAN, on a fixed mesh of 20×20. With G₁ and G₂ the perfect crystals' ballistic conductances, the specific resistance is 1/G − (1/G₁ + 1/G₂)/2, a formula that takes the arriving electrons' directions to be randomised. 1 fΩ m² is 10⁻¹⁵ Ω m².", "adhesion": "The work of adhesion parts two materials. A bare lead is left with a perfect, pure face, for which any atoms come from or go to its bulk, and a film stays on its other side. The stack has the same layers from both ends, so only its upper side was parted. Each half keeps the stack's plane lattice, and was shaken and relaxed by r²SCAN, with no search for reconstructions. The energies are single points with 66 k-points and 0.15 eV of smearing, extrapolated to none, each with a search for lower electronic states, which tries other magnetic orders in r²SCAN only. PBEsol and RPBE use r²SCAN's structures, scaled evenly to their own mean volume of the two leads."}, "checks_and_errors": {"resistance": "This method missed its lab check. On sharp joins of 27 pairs of elemental metals, the main method differed from the resistances measured in cold, mostly sputtered multilayers by a factor of 1.8 on average, with 16 too high, and several off by over threefold. A magnet counted by a quarter of the sum of its two spins' resistances. Without the 4 pairs that mix most in those samples the mean factor was 1.6. Where two pairs' measurements differ by over 75%, it ordered them rightly 83% of the time. Through a layer of h-BN it was many orders of magnitude under the one measurement, whose transferred sheet may not have been in clean contact. We found no usable measurement for a conducting liner, a residue or a compound's join. As a second code, SIESTA with TBtrans repeated 88 of our smaller junctions in PBEsol, on the same structures and by the same formula. Of those, 53 had a liner or residue, and 81 were drawn at random. It gave no result on 2 more. It hadn't finished 2 more. Our DFT code's whole resistance differed from SIESTA's by a median 1.9%, and by at most 17%.", "adhesion": "Works of adhesion missed our lab check, on 12 similar pairs, nearly all with Cu. Clean cells at 0 K differed from the measurements, most of which were made hot, by 99% of their size on average (10 too high).", "our_tests_of_these_stacks": "In 12 stacks, longer leads with refined k-points moved the resistance by under 4%, but by 9% through graphene. In eight, denser k-points moved the work by under 1%. Relaxing 4 Å more of each lead moved the work by up to 3%, and the resistance by up to 4% in six joins and by 5, 9 and 21% through three crystalline films. In 11 such stacks drawn at random, a search of twice the effort from another seed found a form over 0.01 J/m² lower once, by 0.08 J/m². The match matters more: Mo(001) | TiN(001) | Mo(001) had about three times the resistance and twice the adhesion with Mo[100] along TiN[110], atom for atom, as with their cube axes aligned, at 8:9 cells.", "limits": "The film has no vacancies or grain boundaries, and its atoms are at rest, so it lacks a real film's own resistivity, and its resistance needn't rise with its thickness. A real liner is often amorphous, off its formula or oxidised. A small repeat has no widely spaced misfit dislocations, and fixes the crystals' orientation and strain."}, "layers_in_r²SCAN": {"lower Ir": {"crystal": "fcc", "surface_cells": 4, "principal_strains_in_the_plane_percent": [-0.2, -0.2], "strain_along_the_normal_percent": 0.1}, "Ru": {"crystal": "hcp", "surface_cells": 4, "principal_strains_in_the_plane_percent": [0.4, 0.4], "height_from_its_lowest_atom_to_its_highest_A": 12.73, "mean_and_largest_distance_of_an_atom_from_its_crystal's_site_A": [0.01, 0.02], "least_angle_between_its_closest_rows_and_those_of_the_crystal_below_deg": 0}, "upper Ir": {"crystal": "fcc", "surface_cells": 4, "principal_strains_in_the_plane_percent": [-0.2, -0.2], "strain_along_the_normal_percent": 0.1, "least_angle_between_its_closest_rows_and_those_of_the_crystal_below_deg": 0, "orientation": "the lower lead's, turned by 180° about the normal"}, "atoms_added_to_the_lower_and_the_upper_lead's_perfect_face": [0, 0]}, "resistance": {"by_method": {"r²SCAN": {"specific_resistance_fOhm_m2": 0.483, "conductance_per_fOhm_m2": 0.9838, "perfect_crystal's_ballistic_conductance_per_fOhm_m2": 1.88, "percent_of_channels_reflected": 47.6, "change_in_the_resistance_on_every_other_k_point_percent": 3.0}, "PBEsol": {"specific_resistance_fOhm_m2": 0.47, "conductance_per_fOhm_m2": 1.003, "perfect_crystal's_ballistic_conductance_per_fOhm_m2": 1.9, "percent_of_channels_reflected": 47.1, "change_in_the_resistance_on_every_other_k_point_percent": 0.4}, "LAK": {"specific_resistance_fOhm_m2": 0.496, "conductance_per_fOhm_m2": 0.964, "perfect_crystal's_ballistic_conductance_per_fOhm_m2": 1.85, "percent_of_channels_reflected": 47.9, "change_in_the_resistance_on_every_other_k_point_percent": 2.4}, "PBEsol+SOC": {"specific_resistance_fOhm_m2": 0.494, "conductance_per_fOhm_m2": 0.959, "perfect_crystal's_ballistic_conductance_per_fOhm_m2": 1.82, "percent_of_channels_reflected": 47.4, "change_in_the_resistance_on_every_other_k_point_percent": -2.8}}, "range_across_methods_as_percent_of_their_mean": 5.4, "what_it_adds_to_a_via_of_10_by_10_nm_in_r²SCAN_ohm": 4.83}, "adhesion": {"Ru | upper Ir": {"work_of_adhesion_J_m2": {"r²SCAN": 5.5, "PBEsol": 5.87, "RPBE": 4.63}, "work_functions_of_the_parted_faces_in_r²SCAN_eV": {"lower half": 4.99, "upper half": 5.57}}}, "other_low_forms": [{"upper_lead's_orientation": "turned by 180° about the normal from the given form's", "r²SCAN_energy_over_the_given_form_J_m2": 0.031, "r²SCAN_specific_resistance_fOhm_m2": 0.468}], "with_copper_for_comparison": {"Cu(111) | 7 atomic planes of Ru(0001) | Cu(111)": {"specific_resistance_fOhm_m2": {"r²SCAN": 1.84, "PBEsol": 1.86, "LAK": 1.79}, "work_of_adhesion_J_m2": {"r²SCAN": 3.33, "PBEsol": 3.57, "RPBE": 2.58}}}, "bonds_and_charges_in_r²SCAN": {"lower Ir | Ru": {"spacing_of_the_two_first_layers_A": 2.17, "their_ranges_of_heights_A": [0.0, 0.0], "pairs_of_the_two_materials": {"Ir-Ru": {"shortest_A": 2.68, "within_3.43_A": {"per_nm2": 47.0, "mean_A": 2.68}}}, "atoms_at_the_interface": {"lower Ir": {"Ir": {"atoms": 4, "mean_bader_charge_e": -0.11}}, "Ru": {"Ru": {"atoms": 4, "mean_bader_charge_e": 0.11}}}}, "Ru | upper Ir": {"spacing_of_the_two_first_layers_A": 2.17, "their_ranges_of_heights_A": [0.0, 0.0], "pairs_of_the_two_materials": {"Ru-Ir": {"shortest_A": 2.68, "within_3.43_A": {"per_nm2": 47.0, "mean_A": 2.68}}}, "atoms_at_the_interface": {"Ru": {"Ru": {"atoms": 4, "mean_bader_charge_e": 0.11}}, "upper Ir": {"Ir": {"atoms": 4, "mean_bader_charge_e": -0.11}}}}, "the leads' deeper relaxed planes": {"lower Ir": {"Ir": {"atoms": 8, "mean_bader_charge_e": -0.01}}, "upper Ir": {"Ir": {"atoms": 8, "mean_bader_charge_e": -0.01}}}, "net_bader_charge_e_per_nm2": {"lower Ir": -1.9, "Ru": 3.7, "upper Ir": -1.9}}, "structure": {"about": "The relaxed slab. Its first 8 atoms and its next 8 are perfect crystal, which the lower and the upper lead continue.", "cell_A": [[5.428, 0.0, 0.0], [-2.714, 4.7008, 0.0], [0.0, 0.0, 48.0]], "atoms_A": [["Ir", 0.0, 3.134, 8.722], ["Ir", 1.357, 0.783, 8.722], ["Ir", 2.714, 3.134, 8.722], ["Ir", 4.071, 0.783, 8.722], ["Ir", -1.357, 3.917, 6.5], ["Ir", 0.0, 1.567, 6.5], ["Ir", 1.357, 3.917, 6.5], ["Ir", 2.714, 1.567, 6.5], ["Ir", 1.358, 0.784, 39.156], ["Ir", 0.001, 3.135, 39.156], ["Ir", 4.072, 0.784, 39.156], ["Ir", 2.715, 3.135, 39.156], ["Ir", 0.001, 1.568, 41.378], ["Ir", -1.356, 3.918, 41.378], ["Ir", 2.715, 1.568, 41.378], ["Ir", 1.358, 3.918, 41.378], ["Ir", 4.071, 0.783, 15.402], ["Ir", 2.714, 3.133, 15.402], ["Ir", 1.357, 0.783, 15.402], ["Ir", 0.0, 3.133, 15.402], ["Ir", 2.714, 1.567, 13.149], ["Ir", 1.357, 3.917, 13.149], ["Ir", 0.0, 1.567, 13.149], ["Ir", -1.357, 3.917, 13.149], ["Ir", 1.358, 2.349, 10.923], ["Ir", 2.715, -0.001, 10.923], ["Ir", -1.356, 2.349, 10.923], ["Ir", 0.001, -0.001, 10.923], ["Ru", 0.001, -0.001, 17.577], ["Ru", 2.715, -0.001, 17.577], ["Ru", 1.358, 2.349, 17.577], ["Ru", -1.356, 2.349, 17.577], ["Ru", 1.358, 0.783, 19.684], ["Ru", 4.072, 0.783, 19.684], ["Ru", 2.715, 3.133, 19.684], ["Ru", 0.001, 3.133, 19.684], ["Ru", 0.001, 0.001, 21.808], ["Ru", 2.715, 0.001, 21.808], ["Ru", 1.358, 2.351, 21.808], ["Ru", -1.356, 2.351, 21.808], ["Ru", 1.356, 0.785, 23.94], ["Ru", 4.07, 0.785, 23.94], ["Ru", 2.713, 3.136, 23.94], ["Ru", -0.001, 3.136, 23.94], ["Ru", 0.001, 0.001, 26.072], ["Ru", 2.715, 0.001, 26.072], ["Ru", 1.358, 2.351, 26.072], ["Ru", -1.356, 2.351, 26.072], ["Ru", 1.357, 0.783, 28.196], ["Ru", 4.071, 0.783, 28.196], ["Ru", 2.714, 3.133, 28.196], ["Ru", 0.0, 3.133, 28.196], ["Ru", 0.0, -0.001, 30.303], ["Ru", 2.714, -0.001, 30.303], ["Ru", 1.357, 2.35, 30.303], ["Ru", -1.357, 2.35, 30.303], ["Ir", 2.714, 3.133, 32.477], ["Ir", 4.071, 0.783, 32.477], ["Ir", 0.0, 3.133, 32.477], ["Ir", 1.357, 0.783, 32.477], ["Ir", 1.357, 3.918, 34.73], ["Ir", 2.714, 1.567, 34.73], ["Ir", -1.357, 3.918, 34.73], ["Ir", 0.0, 1.567, 34.73], ["Ir", 2.716, 0.0, 36.956], ["Ir", 1.359, 2.35, 36.956], ["Ir", 0.002, 0.0, 36.956], ["Ir", -1.355, 2.35, 36.956]]}, "run_times": ["r²SCAN relaxation of a bulk crystal, in our DFT code, 2 runs (1 to 2 atoms): 6 to 9 s each on 8 vCPUs (AMD EPYC).", "r²SCAN relaxation of the bulk crystals on their common plane lattice, in our DFT code (1 atoms): 34 s on 8 vCPUs (AMD EPYC).", "search for the stack's forms with the learned potentials PET-MAD-XS and PET-MAD, 2 runs (68 atoms): 211 to 237 s each on 16 vCPUs (AMD EPYC).", "r²SCAN relaxation of the stack, in our DFT code, 6 runs (68 atoms): 258 to 668 s each on 16 vCPUs (AMD EPYC, Intel Xeon).", "r²SCAN single point, in our DFT code, 4 runs (20 to 68 atoms): 502 to 3,939 s each on 16 vCPUs (AMD EPYC, Intel Xeon).", "r²SCAN relaxation of one of the parted halves, in our DFT code, 2 runs (20 to 48 atoms): 62 to 122 s each on 16 vCPUs (AMD EPYC, Intel Xeon).", "PBEsol relaxation of a bulk crystal, in our DFT code (1 atoms): 5 s on 8 vCPUs (AMD EPYC).", "PBEsol single point, in our DFT code, 3 runs (20 to 68 atoms): 129 to 1,295 s each on 16 vCPUs (AMD EPYC, Intel Xeon).", "RPBE relaxation of a bulk crystal, in our DFT code (1 atoms): 5 s on 8 vCPUs (AMD EPYC).", "RPBE single point, in our DFT code, 3 runs (20 to 68 atoms): 514 to 1,069 s each on 16 vCPUs (AMD EPYC, Intel Xeon).", "r²SCAN transmission in our DFT code, 2 runs (108 atoms): 48 to 64 s each on one H100.", "PBEsol transmission in our DFT code (108 atoms): 44 s on one H100.", "LAK transmission in our DFT code (108 atoms): 51 s on one H100.", "PBEsol+SOC transmission in our DFT code (108 atoms): 162 s on one H100."]}